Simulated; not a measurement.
{"formula": "C3H6CdO6", "space_group": "C2/c", "property": "band gap", "method": {"name": "HSE06, without phonons or spin–orbit coupling, but for the values that name the coupling", "program": "dft"}, "notes": ["Coordinates of k are in the reciprocal axes of the conventional cell."], "structure": {"cell": {"a": 14.846, "b": 7.12, "c": 12.849, "beta": 114.71}, "sites": [["Cd", "4c", 0.25, 0.25, 0], ["Cd", "4e", 0, 0.1112, 0.25], ["H", "8f", 0.0468, 0.1983, 0.9667], ["H", "8f", 0.1031, 0.2537, 0.0973], ["H", "8f", 0.1149, 0.0929, 0.4926], ["H", "8f", 0.1374, 0.4033, 0.6288], ["H", "8f", 0.1354, 0.2844, 0.4435], ["H", "8f", 0.2499, 0.3505, 0.7497], ["C", "8f", 0.1248, 0.1908, 0.7399], ["C", "8f", 0.1529, 0.4672, 0.2863], ["C", "8f", 0.17, 0.3699, 0.7196], ["O", "8f", 0.0445, 0.1335, 0.6627], ["O", "8f", 0.0836, 0.2, 0.4444], ["O", "8f", 0.1067, 0.3274, 0.2285], ["O", "8f", 0.1119, 0.1966, 0.0325], ["O", "8f", 0.1673, 0.1025, 0.8332], ["O", "8f", 0.1852, 0.4781, 0.394]], "relaxed_in": "r²SCAN+rVV10", "starting_structure": "a measured one from the Crystallography Open Database"}, "values": {"band_gap_eV": 6.03, "gap_type": "direct", "valence_top_at": "Γ", "conduction_bottom_at": "Γ", "least_direct_gap_eV": 6.03, "band_gap_with_spin_orbit_eV": 6.02}, "ground_state": {"method": "r²SCAN+rVV10", "program": "dft", "energy_above_hull_meV_per_atom": 75, "band_gap_eV": 4.75, "magnetic_order": "none"}, "notes_on_the_results": {"notes": ["The valence bands are as high at the zone-boundary point k = (1, 0, 0), to within 0.01 eV.", "The gap with spin–orbit coupling is HSE06's, less the 0.01 eV that the coupling takes from the gap in r²SCAN on this structure."], "on_the_method": {"known_error": "In our tests on 19 crystals other than halides to which it gave over 6 eV, HSE06 missed the measured gap, mostly an edge of absorption, by 0.65 eV on average, and was usually too narrow."}}, "run_times": {"this_property": ["HSE06 single point with band energies (64 atoms, 15 k-points, bands at 6 k-points): 50 s on 16 vCPUs (AMD EPYC).", "r²SCAN single point, 2 runs (64 atoms): 12 s (25 k-points) and 18 s (72 k-points) on 16 vCPUs (AMD EPYC).", "r²SCAN single point with band energies, 2 runs (64 atoms, 25 k-points): 14 s (bands at 6 k-points) and 30 s (bands at 60 k-points) on 16 vCPUs (AMD EPYC).", "r²SCAN+SOC single point with band energies (64 atoms, 25 k-points, with a search for the band edges over many further k-points): 41 s on 16 vCPUs (AMD EPYC).", "Together these used 44 vCPU-minutes.", "Of these, the runs added for a study of the band edges with spin–orbit coupling (methods run: r²SCAN, r²SCAN+SOC) used 31 vCPU-minutes.", "A calculation may also rest on runs that weren't added for it."]}}